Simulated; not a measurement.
{"material": "amorphous Al₄₅Si₄₃P₁₂ oxide", "nominal_atomic_percent": {"Al": 15.87, "O": 64.73, "P": 4.23, "Si": 15.17}, "how_its_cells_were_made": "The learned potential PET-MAD-S 1.6 cooled 6 melts of about 99 atoms (starting temperature 3900 to 4200 K) at 85 to 93 K/ps, with its pressure corrected to DFT's, to 45% of their starting temperature, and then to 300 K in a few ps. VASP, in r²SCAN+rVV10 without spin, then relaxed each glass's atoms and volume at 0 K. Springs kept the hot anions from pairing. So fast a quench leaves more disorder than a real glass has, and the composition may really crystallise or unmix.", "cells": 6, "density": {"method": "The volume that VASP's r²SCAN+rVV10 gave after the learned potential's quench.", "known_error": "It was 4% from the measured density (root mean square) in 45 oxide glasses and dense films.", "g_per_cm3": 2.54}, "thermal_conductivity": {"method": "Calculated by the harmonic theory of Allen and Feldman, in r²SCAN+rVV10 without spin, by our plane-wave PAW DFT code. That relaxed each cell's atoms again at its volume, to 0.003 eV/Å, and found its force constants by perturbation theory, at 500 eV and Γ. They were interpolated to 4×4×4 wavevectors, with the long-ranged forces of the Born charges. A mode's diffusivity sums its couplings to the others by the heat flux, and we gave that sum's delta function a Gaussian's standard deviation of 1.5 meV, which is four spacings of the lower half of the modes. The modes have Bose–Einstein statistics, and the structure is frozen at every temperature. Anharmonicity, the long free paths of sound waves, any electrons' heat and a film's interfaces are left out.", "known_error": "It usually reads low, and it failed its check on films. For about 55 bulk oxide glasses at room temperature, it gave a median 0.8 of the measured value, and 0.65 to 1.1 for eight in ten. About a quarter of those were measured as diffusivities, which we multiplied by our own heat capacities. For 19 oxide and nitride films the median was 0.8 too, but that range was 0.5 to 1.6, and it predicted the changes between one laboratory's films no better than assuming none. In–Zn and In–Ga–Zn oxides read 0.45 to 0.75, and no oxide of Hf or Zr could be checked. Other temperatures are nearly unchecked, and the cold values can be much lower still, as Si₃N₄'s was at 100 K.", "numerical_tests": "In tests on three to fourteen oxide cells each, other k-points, a higher cutoff or HSE06 moved the value at 300 K by under 2%. Twice the atoms moved Al₂O₃'s by 2%, and SiO₂'s by −1 ± 8%. VASP's force constants, with our own sum, agreed within 3% in two cells.", "cautions": ["Some of these results are doubtful; see the notes after them."], "at_300_k_w_per_m_k": 0.961, "its_standard_error_over_the_cells": 0.02, "by_cell_at_300_k_w_per_m_k": {"1": 1.01, "2": 0.925, "3": 0.965, "4": 0.976, "5": 0.877, "6": 1.02}, "thermal_diffusivity_at_300_k_mm2_per_s": 0.501, "by_temperature_w_per_m_k": {"100 K": 0.449, "150 K": 0.644, "200 K": 0.784, "250 K": 0.885, "300 K": 0.961, "400 K": 1.06, "500 K": 1.12, "600 K": 1.16}, "notes_on_the_results": {"cautions": ["In cell 6, some interpolated modes away from Γ are imaginary, and are left out."]}}, "minimum_thermal_conductivity": {"method": "Cahill and Pohl's formula, for comparison, with the speeds of sound from Voigt's averages of VASP's r²SCAN+rVV10 elastic constants. For those a learned potential proposed how the ions follow a strain.", "known_error": "For about 75 oxides and nitrides, the value at 300 K was a median 1.0 times the measured one, and 0.7 to 1.6 for eight in ten. Such cells' Young's moduli average about a fifth under the measured ones, so the speeds are probably a tenth low.", "longitudinal_and_transverse_speeds_km_per_s": [6.2, 3.65], "at_300_k_w_per_m_k": 1.1, "at_high_temperature_w_per_m_k": 1.3}, "thermodynamics": {"method": "Our harmonic sums over the same r²SCAN+rVV10 modes of our DFT code, at constant volume.", "known_error": "They weren't checked against measurements. They leave out anharmonicity, expansion, the glass transition and the configurational entropy.", "heat_capacity_j_per_g_k": {"100 K": 0.257, "150 K": 0.415, "200 K": 0.549, "250 K": 0.661, "300 K": 0.754, "400 K": 0.892, "500 K": 0.983, "600 K": 1.04}, "vibrational_entropy_at_300_k_j_per_k_and_mole_of_atoms": 14.0, "zero_point_energy_mev_per_atom": 99.8}, "vibrations": {"method": "Our sums over the same harmonic r²SCAN+rVV10 modes and Allen–Feldman diffusivities of our DFT code, with the cells pooled. A participation ratio is 1 where all atoms share a mode's energy equally.", "known_error": "They weren't checked against measurements. In four cells of various glasses, VASP's wavenumbers agreed within about 5 cm⁻¹ (root mean square). So small a cell describes the lowest band poorly, and overstates a localised mode's participation ratio.", "columns": ["per cent of the modes", "their mean diffusivity in mm²/s", "per cent of the conductivity at 300 K", "their mean participation ratio at Γ", "per cent of the infrared intensity at Γ, by the Born charges of every cell"], "by_wavenumber_per_cm": {"0 to 100": [5.0, 0.921, 14.9, 0.45, 0.2], "100 to 200": [11.9, 0.708, 26.3, 0.49, 0.9], "200 to 300": [12.8, 0.583, 21.7, 0.46, 2.4], "300 to 400": [13.0, 0.462, 15.7, 0.46, 6.0], "400 to 500": [11.5, 0.345, 9.0, 0.45, 9.6], "500 to 600": [8.1, 0.302, 4.6, 0.36, 7.6], "600 to 700": [7.3, 0.318, 3.6, 0.34, 7.6], "700 to 800": [7.7, 0.23, 2.2, 0.29, 8.6], "800 to 900": [4.2, 0.138, 0.6, 0.15, 7.7], "900 to 1000": [3.1, 0.068, 0.2, 0.07, 8.0], "1000 to 1100": [6.9, 0.154, 0.6, 0.15, 22.8], "1100 to 1200": [6.3, 0.231, 0.6, 0.16, 13.9], "1200 to 1300": [1.9, 0.221, 0.1, 0.08, 4.3], "1300 to 1400": [0.2, 0.041, 0.0, 0.02, 0.4]}}, "dielectric_response": {"method": "Perturbation theory in r²SCAN+rVV10 by our DFT code, on a shifted 2×2×2 mesh, with the ions' part from the harmonic modes at Γ. One soft mode can dominate that part in a cell, so these are medians over every cell.", "known_error": "These weren't themselves checked against measurements. In 356 oxide cells both constants were a median 2% above those of a method in VASP, whose static constant erred by about 25% against measured oxides. That one was 1.6 to 1.8 times too high for five of nine films with much La or Zr, and only 0.4 to 0.6 of the four highest measured constants, those of Nb₂O₅, SrTa₂O₆, LaLuO₃ and a bismuth borate.", "electronic_dielectric_constant": 2.35, "static_dielectric_constant": 5.32, "mean_born_charges_e": {"Al": 2.74, "O": -1.65, "P": 3.53, "Si": 3.19}}, "run_times": ["r²SCAN+rVV10 relaxation, perturbation theory with a field and Allen–Feldman sums in our DFT code, 6 runs (99 to 100 atoms): 304 to 413 s each on 16 vCPUs (AMD EPYC)."]}